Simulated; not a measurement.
{"formula": "La4Ni3Cu", "space_group": "Pmm2", "property": "orbital make-up of the electronic states", "method": {"name": "r²SCAN, with Löwdin's projections of the states", "program": "our DFT code", "known_error": "In our tests on 61 crystals, our DFT code and VASP agreed within 0.05 eV on a centre and 1 point on a share nine times in ten, but another choice of orbitals often changes a share by 10 to 60% of itself, and typically moves a centre by 0.1 eV, or by 0.3 for an early metal's d and 0.7 for a metal's p."}, "notes": ["Our DFT code projects the states on free atoms' orbitals, made orthogonal by Löwdin's method, and our own script averages over energy, so counts and shares are approximate.", "A shell's centre is the mean energy of the middle 80% of its filled states, over all its element's atoms, and its marks are the means around their 10% and 90% points. Its count includes its share of the bonds, so a formally empty shell has one too.", "Energies are from the Fermi level, and states are counted down to −12 eV, or −17 for La 5d. A shell may have gaps between its marks, so its centre is a mean and needn't be a level. Weight in a distant band can pull a mark far out, and the centre too.", "Densities of states are of both spins, and are converged to about 5%, except beside narrow peaks and in dips. Those at the Fermi level are averaged over about 0.1 eV, so beside a steep edge they take in its tail.", "The rest of the states lies in shells that aren't named, such as most elements' outer s, or in no orbital, as between the atoms. Most metals' empty p shells aren't projected on, so their neighbours' counts and shares take in part of that weight.", "The d shell of La is wide enough to take in part of the neighbours' states, so its weight in the filled states and at the Fermi level can be too high.", "The f shell of La is empty in the free atom, so its count is mixed in from other states, and its weight in the filled states and at the Fermi level depends much on the projection."], "structure": {"cell": {"a": 3.864, "b": 4.46, "c": 10.829}, "sites": [["La", "1a", 0, 0, 0], ["La", "1b", 0, 0.5, 0.2784], ["La", "1c", 0.5, 0, 0.5013], ["La", "1d", 0.5, 0.5, 0.761], ["Ni", "1a", 0, 0, 0.7036], ["Ni", "1b", 0, 0.5, 0.56], ["Ni", "1c", 0.5, 0, 0.2012], ["Cu", "1d", 0.5, 0.5, 0.0697]], "relaxed_in": "r²SCAN", "starting_structure": "a calculated one from the Alexandria database"}, "values": {"filled_shells": {"La 5d": {"electrons_per_atom": 2.4, "centre_eV": -1.9, "lower_mark_eV": -3.7, "upper_mark_eV": -0.3}, "La 4f": {"electrons_per_atom": 0.2, "centre_eV": -1.54, "lower_mark_eV": -3.2, "upper_mark_eV": -0.2}, "Ni 3d": {"electrons_per_atom": 8.9, "centre_eV": -1.78, "lower_mark_eV": -2.5, "upper_mark_eV": -1.2}, "Cu 3d": {"electrons_per_atom": 9.6, "centre_eV": -3.39, "lower_mark_eV": -3.7, "upper_mark_eV": -2.7}}, "states_at_the_fermi_level_per_eV_per_atom": 0.9, "mean_states_per_eV_per_atom_in_ranges_from_the_fermi_level": {"−1.5 to 0 eV": 1.11, "−0.3 to 0 eV": 0.79, "0 to 0.3 eV": 0.95, "0 to 1.5 eV": 1.13}, "shares_at_the_fermi_level_percent": {"La 5d": 60, "Ni 3d": 14, "La 4f": 6, "Cu 3d": 1, "the rest": 19}, "states_at_the_fermi_level_per_eV_per_atom_of_its_element": {"La 5d": 1.08, "La 4f": 0.1, "Ni 3d": 0.33, "Cu 3d": 0.099}}, "ground_state": {"method": "r²SCAN", "program": "our DFT code", "energy_above_hull_meV_per_atom": 9, "magnetic_order": "none"}, "notes_on_the_results": {"notes": ["Within 1.5 eV of the Fermi level the density of states, per eV and atom and averaged over about 0.1 eV, is highest (3.07) at the lower end of that range. Within 1.5 eV of the Fermi level it is lowest (0.32) at −0.85 eV."]}, "run_times": {"this_property": ["Our DFT code, r²SCAN single point with density of states (8 atoms, 288 k-points, 1,530-point k-mesh for the density of states): 58 s on 16 vCPUs (AMD EPYC)."]}}